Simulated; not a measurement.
{"formula": "Ti5Rh4Au", "space_group": "Pmmm", "property": "Bader charges", "method": {"name": "r²SCAN, with Bader's analysis of the density", "program": "our DFT code", "known_error": "In our tests on over 100 crystals, our DFT code's and VASP's mean charges of an element differed by 0.01 e in the median, and by about 0.3 e at most, in perchlorates, where our DFT code's match a calculation with all the electrons."}, "notes": ["Sites are numbered by element in the order of the structure's list, and are given only where an element's atoms differ by 0.05 e or more.", "A Bader charge is not an oxidation state: in a salt it's usually smaller, and in an alloy it also counts how the atoms share the space.", "Our own script averages the atoms' charges, and gives any maximum of the density on a bond between two like atoms of a non-metal or metalloid to those atoms.", "Electrons between the atoms, as in an electride, count as an atom's unless the density has a maximum there.", "The values leave out spin–orbit coupling.", "The remaining notes are on the crystal's structure and ground state.", "r²SCAN can give a metal moments that are too large, or that the real one lacks, and can choose the wrong order."], "structure": {"cell": {"a": 2.937, "b": 5.915, "c": 17.481}, "sites": [["Ti", "2m", 0, 0.2336, 0], ["Ti", "4u", 0, 0.2374, 0.3871], ["Ti", "4u", 0, 0.2627, 0.1933], ["Rh", "2s", 0.5, 0, 0.1068], ["Rh", "2s", 0.5, 0, 0.2809], ["Rh", "2t", 0.5, 0.5, 0.0884], ["Rh", "2t", 0.5, 0.5, 0.2936], ["Au", "1d", 0.5, 0, 0.5], ["Au", "1h", 0.5, 0.5, 0.5]], "relaxed_in": "r²SCAN", "starting_structure": "a calculated one from the Alexandria database"}, "values": {"mean_charges_e": {"Ti": 1.4, "Rh": -1.44, "Au": -1.25}, "charges_of_unlike_sites_e": {"Ti1": 1.43, "Ti2": 1.34, "Ti3": 1.45, "Rh1": -1.44, "Rh2": -1.42, "Rh3": -1.42, "Rh4": -1.48, "Au1": -1.31, "Au2": -1.19}, "mean_basin_volumes_Å3": {"Ti": 9.9, "Rh": 19.9, "Au": 22.6}}, "ground_state": {"method": "r²SCAN", "program": "our DFT code", "energy_above_hull_meV_per_atom": 25, "magnetic_order": "antiferromagnetic"}, "notes_on_the_results": {"notes": ["The remaining notes are on the crystal's structure and ground state.", "The crystal's relaxation began in space group P4/mmm with 10 atoms in the primitive cell, and didn't keep that symmetry.", "Against the structure on which the magnetic orders were first compared, the lowest one's relaxation shifts atoms by up to 0.25 Å."]}, "run_times": {"this_property": ["Our DFT code, r²SCAN single point with Bader charges (40 atoms, 144 k-points, spin-polarised): 3.6 min on 16 vCPUs (AMD EPYC)."]}}